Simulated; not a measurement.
{"material": "amorphous SiO₂/largely crystalline HfO₂ with an oxide layer of 75% Dy and 25% Zr", "family": "dipole layers between amorphous silica and largely crystalline hafnia", "design": {"dopant": "Dy", "codopant": "Zr", "share": 25}, "added_cations_1e14_per_cm2": {"Dy": 5.44, "Zr": 1.81}, "method": "Learned potentials made this structure. NEP89 quenched the two films, and PET-MAD relaxed them, and then, with every mass set to 25 u, melted the middle of the stack at 5000 K, held it at 3200 K for 4.5 ps, cooled it to 1400 K in 9 ps and then to 100 K, and relaxed it. r²SCAN in our DFT code at 500 eV (PAW, Γ point, dipole correction) then relaxed it for up to 12 steps, towards 0.12 eV/Å. Atoms tagged 0 stayed where the potentials put them, and those tagged 2 moved as one body. The undoped stacks' and crystalline oxides' values were calculated beforehand in our DFT code, with the same PAW files. A threshold shift is the vacuum step of a blank, which is the same stack with a layer of HfO₂, less this stack's. The learned potential is poor for open 4f shells, so it melted Y in place of Dy, and only the DFT relaxation tells the two apart. There Dy is trivalent, with its 4f electrons held in the core, so their levels are left out of the gap.", "check_against_measurements": "This method missed its check: for six elements, differences between mean shifts were 0.32 V off, where 0.25 was allowed and predicting no change gives 0.44. That supports a large change's direction, and not its size. The other quantities are unchecked. Measured with Dy alone, in other stacks: about −0.25 V from a 1 nm cap, of which an unknown share reached the interface (Van Elshocht et al., Journal of Vacuum Science and Technology B 27, 209, 2009). No measured shift was compared for Zr.", "limits": "There is no silicon channel, gate metal or fixed charge, and the layer was put at the interface by hand. The potentials have no explicit long-range electrostatics. PET-MAD's energies favour large dipoles more than r²SCAN's do, so it probably exaggerates differences between layers. The slab's free faces can set its gap. The melt's height is fixed by an assumed volume for each oxide, which the added thickness mostly repeats.", "note": "This is one small glass. Its step scatters from glass to glass by 0.6 to 1.2 V, depending on the layer, so only the mean of many is a prediction. A state's shares are as our DFT code divides it among the atoms, and another division would give other shares.", "caution": "Some of these results are doubtful; see the notes after them.", "zero_of_the_shifts": "The blank only adds HfO₂ to HfO₂, which should shift nothing, yet its vacuum step lies 0.26 ± 0.05 V from that of the stack with no layer, for an unknown cause. So the zero of these shifts is unsure by about that much, and those from the blank were mostly more negative than the measured ones.", "threshold_shift_of_all_cells_V": {"mean": -0.361, "standard_error": 0.074, "cells": 127, "mean_from_the_stack_with_no_layer": -0.1}, "r2SCAN": {"vacuum_step_hafnia_less_silica_eV": -0.907, "slab_gap_eV": 4.562, "highest_filled_state_shares": {"Si": 0.0, "O": 0.95, "Hf": 0.04, "Zr": 0.0, "Dy": 0.0}, "lowest_empty_state_shares": {"Si": 0.0, "O": 0.4, "Hf": 0.58, "Zr": 0.01, "Dy": 0.01}, "threshold_shift_V": -0.719, "largest_force_left_eV_per_angstrom": 1.957, "dopants": {"Dy": {"effective_coordination_number": 5.07, "oxygen_bond_angstrom": 2.251, "share_of_its_oxygens_on_Si": 0.14, "share_of_its_oxygens_on_Hf": 0.68}, "Zr": {"effective_coordination_number": 4.52, "oxygen_bond_angstrom": 2.033, "share_of_its_oxygens_on_Si": 0.4, "share_of_its_oxygens_on_Hf": 0.3}}, "Si_O_Si_bridges": 45, "oxygens_on_one_Si": 6, "O_O_bonds": 0}, "structure_from_the_learned_potentials": {"cell_angstrom": [10.5, 10.5, 29.0], "elements": "Si Si O O Si O O Si O Si Si Si O O O O Si Si O O O O Si O O O O O Si O Si O O O O O Si O Si O Si O O O O O O O O O Si O Si Si Si Si O Si O O O O O Si Si O O O O O O Si O O O O O O Hf O O O O O Hf O O Hf O Hf O O Hf O O O Hf Hf O Hf Hf O O Hf O O O O Hf Hf O Hf Hf Hf O O O O Hf O O O O O O O Hf O Hf Hf O O Hf O O O O Hf Hf Hf O Hf O O O O O Zr O O O O O Dy Zr O Dy O O O Dy Dy Dy O Dy", "tags": "100111101110010111010010101001011010100111000111111010001110000100111010112212212112222221111121121222211212222121211112221111112122212121211122111111111111111111111", "positions_angstrom": [[7.19, 6.563, 11.544], [10.06, 7.42, 6.182], [2.42, 7.739, 7.32], [3.74, 8.096, 9.661], [10.249, 1.73, 12.908], [0.844, 3.475, 9.413], [6.958, 5.796, 10.115], [6.4, 3.985, 6.728], [5.392, 10.24, 10.444], [3.193, 1.739, 11.489], [7.906, 0.291, 12.122], [7.18, 6.887, 5.875], [9.618, 8.591, 7.234], [4.012, 0.857, 12.587], [2.889, 2.609, 8.244], [0.544, 9.719, 9.982], [10.472, 4.002, 10.648], [7.56, 4.439, 9.526], [6.654, 5.325, 5.786], [0.583, 5.367, 11.381], [2.307, 5.9, 5.524], [6.117, 7.909, 5.145], [5.162, 3.635, 10.793], [0.992, 3.598, 6.718], [4.28, 4.558, 9.768], [8.722, 7.001, 5.316], [0.556, 8.071, 12.001], [6.251, 1.048, 8.292], [8.091, 9.01, 7.598], [4.89, 4.194, 12.276], [3.432, 8.661, 8.17], [2.257, 0.955, 10.445], [2.435, 2.904, 12.321], [0.709, 1.144, 8.166], [6.66, 3.345, 10.305], [4.889, 4.062, 7.298], [10.24, 6.645, 12.147], [2.571, 5.163, 7.999], [4.986, 8.916, 5.77], [3.447, 6.526, 11.708], [1.596, 0.193, 9.185], [0.54, 0.334, 12.479], [0.806, 8.001, 5.278], [0.138, 6.085, 6.943], [6.625, 2.439, 6.147], [5.176, 9.861, 17.959], [7.611, 0.972, 10.682], [10.217, 6.19, 13.678], [10.283, 2.845, 11.749], [9.076, 4.351, 9.977], [4.336, 7.731, 11.144], [2.778, 10.134, 8.163], [0.05, 9.547, 11.543], [1.266, 2.675, 8.053], [3.678, 4.028, 8.364], [6.469, 0.862, 6.667], [5.969, 7.627, 11.283], [5.045, 10.216, 12.056], [1.223, 4.008, 16.453], [7.447, 4.266, 7.927], [7.717, 10.283, 6.611], [4.834, 8.659, 7.376], [3.55, 8.438, 5.083], [6.698, 0.194, 9.591], [1.484, 5.181, 6.773], [7.299, 7.582, 7.361], [4.423, 2.231, 10.572], [7.656, 9.47, 9.081], [8.939, 9.575, 11.814], [5.354, 0.035, 5.742], [4.1, 8.927, 12.234], [2.321, 7.546, 5.705], [2.93, 5.108, 14.552], [2.526, 4.288, 20.22], [3.595, 4.343, 23.866], [6.04, 7.838, 23.913], [5.32, 2.534, 18.141], [6.36, 6.086, 22.101], [7.477, 0.838, 22.381], [10.29, 7.777, 19.955], [3.639, 6.082, 21.905], [7.911, 9.719, 18.115], [2.486, 7.788, 20.194], [8.894, 9.585, 21.904], [7.477, 4.337, 22.387], [8.848, 7.838, 23.862], [3.594, 0.838, 23.856], [2.228, 7.835, 22.383], [6.035, 0.833, 23.906], [1.278, 4.288, 18.521], [5.104, 0.848, 20.034], [7.862, 2.652, 18.151], [1.326, 7.761, 18.518], [10.282, 4.375, 19.956], [8.841, 0.84, 23.858], [7.714, 0.882, 20.189], [3.645, 9.263, 16.523], [10.142, 6.085, 23.49], [5.019, 7.829, 16.153], [2.228, 4.337, 22.387], [4.893, 9.583, 23.485], [6.359, 2.588, 22.099], [1.114, 9.586, 22.103], [6.471, 4.358, 18.325], [10.23, 0.8, 19.965], [6.039, 4.333, 23.917], [0.148, 6.094, 18.064], [8.887, 2.591, 21.905], [4.89, 6.084, 23.493], [2.225, 0.838, 22.386], [3.638, 2.594, 21.907], [9.11, 6.076, 19.732], [7.48, 7.835, 22.387], [3.931, 2.584, 19.755], [1.109, 6.085, 22.096], [0.73, 0.944, 16.512], [9.102, 4.439, 15.729], [7.776, 7.876, 20.193], [9.08, 2.648, 19.815], [8.846, 4.343, 23.863], [3.641, 9.583, 21.901], [1.108, 2.586, 22.096], [0.075, 9.462, 18.174], [4.989, 7.927, 19.894], [5.22, 6.036, 18.255], [8.445, 1.056, 16.027], [1.184, 0.839, 18.562], [2.533, 2.49, 18.233], [10.14, 9.585, 23.492], [3.956, 6.063, 19.832], [0.79, 7.833, 23.913], [0.784, 0.838, 23.914], [4.89, 2.586, 23.492], [2.676, 5.93, 18.22], [0.788, 4.334, 23.913], [7.742, 4.308, 20.21], [3.597, 7.836, 23.855], [3.97, 9.653, 19.841], [10.139, 2.586, 23.49], [9.14, 9.499, 19.793], [5.06, 4.29, 19.943], [6.518, 0.931, 18.519], [6.364, 9.584, 22.093], [8.887, 6.088, 21.904], [2.032, 7.847, 16.458], [6.071, 4.811, 16.263], [2.515, 0.827, 20.242], [9.616, 2.573, 16.262], [2.608, 9.638, 18.29], [8.674, 1.325, 13.095], [3.441, 0.392, 15.561], [7.823, 5.982, 18.204], [0.268, 2.29, 14.336], [9.384, 9.663, 16.31], [3.048, 4.863, 12.627], [8.926, 7.584, 15.843], [6.486, 7.858, 18.251], [6.501, 10.311, 12.805], [7.033, 5.948, 13.016], [8.804, 6.908, 11.441], [2.223, 2.152, 15.441], [0.334, 5.972, 15.703], [7.633, 5.882, 15.062], [10.444, 2.604, 18.244], [4.118, 5.883, 16.303]]}, "structure_after_r2SCAN": {"cell_angstrom": [10.5, 10.5, 29.0], "elements": "Si Si O O Si O O Si O Si Si Si O O O O Si Si O O O O Si O O O O O Si O Si O O O O O Si O Si O Si O O O O O O O O O Si O Si Si Si Si O Si O O O O O Si Si O O O O O O Si O O O O O O Hf O O O O O Hf O O Hf O Hf O O Hf O O O Hf Hf O Hf Hf O O Hf O O O O Hf Hf O Hf Hf Hf O O O O Hf O O O O O O O Hf O Hf Hf O O Hf O O O O Hf Hf Hf O Hf O O O O O Zr O O O O O Dy Zr O Dy O O O Dy Dy Dy O Dy", "tags": "100111101110010111010010101001011010100111000111111010001110000100111010112212212112222221111121121222211212222121211112221111112122212121211122111111111111111111111", "positions_angstrom": [[7.177, 6.513, 11.469], [10.06, 7.42, 6.182], [2.42, 7.739, 7.32], [3.755, 8.124, 9.654], [10.311, 1.589, 12.766], [0.834, 3.516, 9.381], [6.921, 5.833, 10.002], [6.4, 3.985, 6.728], [5.394, 10.225, 10.458], [3.19, 1.685, 11.373], [7.9, 0.264, 12.101], [7.18, 6.887, 5.875], [9.618, 8.591, 7.234], [3.973, 0.889, 12.573], [2.889, 2.609, 8.244], [0.476, 9.629, 9.865], [10.444, 3.957, 10.632], [7.546, 4.45, 9.516], [6.654, 5.325, 5.786], [0.559, 5.285, 11.456], [2.307, 5.9, 5.524], [6.117, 7.909, 5.145], [5.157, 3.554, 10.796], [0.992, 3.598, 6.718], [4.232, 4.498, 9.807], [8.722, 7.001, 5.316], [0.519, 7.978, 11.922], [6.251, 1.048, 8.292], [8.091, 9.01, 7.598], [4.83, 4.081, 12.27], [3.432, 8.661, 8.17], [2.257, 0.829, 10.403], [2.368, 2.876, 12.067], [0.709, 1.144, 8.166], [6.661, 3.355, 10.304], [4.889, 4.062, 7.298], [10.164, 6.589, 12.154], [2.571, 5.163, 7.999], [4.986, 8.916, 5.77], [3.531, 6.545, 11.617], [1.557, 0.132, 9.142], [0.547, 0.192, 12.316], [0.806, 8.001, 5.278], [0.138, 6.085, 6.943], [6.625, 2.439, 6.147], [5.376, 9.241, 17.5], [7.608, 0.961, 10.667], [10.035, 6.22, 13.715], [10.273, 2.731, 11.638], [9.051, 4.363, 10.006], [4.394, 7.776, 11.119], [2.778, 10.134, 8.163], [-0.012, 9.432, 11.424], [1.266, 2.675, 8.053], [3.678, 4.028, 8.364], [6.469, 0.862, 6.667], [6.019, 7.654, 11.288], [5.036, 10.239, 12.076], [1.886, 3.511, 16.115], [7.447, 4.266, 7.927], [7.717, 10.283, 6.611], [4.834, 8.659, 7.376], [3.55, 8.438, 5.083], [6.685, 0.182, 9.588], [1.484, 5.181, 6.773], [7.299, 7.582, 7.361], [4.458, 2.14, 10.487], [7.647, 9.464, 9.076], [8.886, 9.506, 11.767], [5.354, 0.035, 5.742], [4.119, 8.933, 12.238], [2.321, 7.546, 5.705], [2.735, 5.159, 14.191], [2.771, 3.651, 19.806], [3.834, 3.725, 23.45], [6.28, 7.22, 23.497], [5.56, 1.915, 17.752], [6.599, 5.468, 21.685], [7.716, 0.22, 21.965], [10.53, 7.153, 19.554], [3.878, 5.464, 21.489], [8.115, 9.201, 17.783], [2.749, 7.208, 19.804], [9.133, 8.967, 21.488], [7.717, 3.719, 21.971], [9.087, 7.22, 23.446], [3.833, 0.22, 23.44], [2.468, 7.217, 21.967], [6.274, 0.215, 23.49], [1.565, 3.69, 18.171], [5.321, 0.202, 19.631], [8.14, 2.032, 17.706], [1.534, 7.164, 18.142], [10.521, 3.788, 19.57], [9.081, 0.222, 23.442], [7.932, 0.309, 19.801], [3.764, 8.595, 16.118], [10.381, 5.467, 23.074], [5.059, 7.112, 15.753], [2.468, 3.719, 21.971], [5.133, 8.965, 23.069], [6.598, 1.97, 21.683], [1.353, 8.968, 21.687], [6.697, 3.732, 17.933], [10.45, 0.209, 19.552], [6.278, 3.715, 23.501], [0.391, 5.471, 17.629], [9.127, 1.973, 21.489], [5.13, 5.466, 23.077], [2.464, 0.22, 21.97], [3.878, 1.976, 21.491], [9.327, 5.462, 19.319], [7.719, 7.217, 21.971], [4.173, 1.949, 19.35], [1.349, 5.467, 21.68], [0.859, 0.379, 16.132], [9.488, 3.89, 15.438], [8.025, 7.244, 19.735], [9.318, 2.05, 19.415], [9.085, 3.725, 23.447], [3.881, 8.965, 21.485], [1.348, 1.968, 21.68], [0.242, 8.857, 17.778], [5.265, 7.316, 19.423], [5.483, 5.407, 17.814], [8.587, 0.41, 15.61], [1.399, 0.207, 18.184], [2.78, 1.818, 17.826], [10.38, 8.967, 23.076], [4.258, 5.513, 19.414], [1.03, 7.215, 23.497], [1.024, 0.22, 23.498], [5.13, 1.968, 23.076], [2.926, 5.406, 17.86], [1.028, 3.716, 23.497], [7.97, 3.674, 19.812], [3.837, 7.218, 23.439], [4.213, 8.988, 19.421], [10.379, 1.968, 23.074], [9.345, 8.88, 19.407], [5.285, 3.684, 19.53], [6.713, 0.288, 18.127], [6.604, 8.966, 21.677], [9.127, 5.47, 21.488], [2.023, 7.296, 16.082], [6.294, 4.122, 15.845], [2.731, 0.209, 19.835], [9.715, 1.942, 15.99], [2.796, 9.003, 17.9], [8.727, 1.29, 13.022], [3.643, -0.262, 15.196], [8.082, 5.282, 17.778], [0.47, 2.03, 14.148], [9.417, 9.018, 15.972], [2.962, 4.841, 12.324], [8.047, 7.304, 15.866], [6.801, 7.242, 17.558], [6.489, 10.351, 12.81], [7.055, 5.722, 12.838], [8.785, 6.878, 11.363], [2.421, 1.492, 15.163], [0.836, 5.289, 15.374], [7.888, 5.322, 14.812], [10.717, 2.055, 17.851], [4.332, 5.141, 15.916]]}, "notes_on_the_results": {"known_limit": "Where our DFT code holds a lanthanide's 4f shell in the core, it uses pslibrary's PAW files with an added f projector. That projector was set by agreement with VASP, so a repeat in VASP isn't wholly independent. "}, "run_times": ["melt and quench of 2 cells with the learned potential PET-MAD, 64 runs (165 atoms): 3,005 to 5,240 s each on 4 vCPUs (AMD EPYC).", "r²SCAN relaxation in our DFT code, 128 runs (165 atoms): 149 to 958 s each on 16 vCPUs (AMD EPYC, Intel Xeon).", "HSE06 single point in our DFT code, 4 runs (165 atoms): 611 to 1,019 s each on 16 vCPUs (AMD EPYC, Intel Xeon)."]}